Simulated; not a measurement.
{"formula": "VPd3", "space_group": "Pm-3m", "property": "magnetic ground state among collinear orders", "method": {"name": "r²SCAN", "program": "dft", "known_error": "On metals of V to Ni other than oxides and halides in our tests, it told rightly whether a magnet has a net moment or is an antiferromagnet in 82 of 96, made strong magnets' net moments 14% too large on average, and gave moments to 13 of 22 that have no magnetic order."}, "notes": ["The moments are spins alone, and a site's is that within a sphere whose radius is about 0.4 of its atom's shortest bond.", "r²SCAN can give a metal moments that are too large, or that the real one lacks, and can choose the wrong order."], "caution": "Some of these results are doubtful; see the notes after them.", "structure": {"cell": {"a": 3.879}, "sites": [["V", "1a", 0, 0, 0], ["Pd", "3c", 0, 0.5, 0.5]], "relaxed_in": "r²SCAN", "starting_structure": "a calculated one from the Materials Project"}, "values": {"magnetic_order": "antiferromagnetic", "kind_of_order_is_decided_in_this_method": true, "net_moment_μB_per_formula_unit": 0.0, "site_moments_μB": {"V": [1.95, -1.95]}, "list_of_orders": [{"order": "the ground state's order (spins opposed in all of the V–V pairs at 3.88 Å)", "energy_meV_per_magnetic_atom": -44}, {"order": "spins opposed in 1/3 of the V–V pairs at 3.88 Å", "energy_meV_per_magnetic_atom": -10.6}, {"order": "parallel spins", "energy_meV_per_magnetic_atom": 0}, {"order": "spins opposed in 2/3 of the V–V pairs at 3.88 Å", "energy_meV_per_magnetic_atom": 41}]}, "ground_state": {"method": "r²SCAN", "program": "dft", "energy_above_hull_meV_per_atom": 0}, "notes_on_the_results": {"notes": ["By their coarse meshes of k-points, the list's energies can be several meV off.", "Spins are opposed in all of the V–V pairs at 3.88 Å and in none at 5.49 Å. The spins form alternating (111) layers, 2.2 Å apart.", "This is the lowest state found from five collinear starts. The list's distances and energies, per V, are from rougher runs with fewer k-points, on the structure relaxed from parallel spins. With the full k-points, and relaxed only where that promised a gain, this state lies 46 meV per V below parallel spins. The list leaves out the state without moments, which lies at +397."]}}